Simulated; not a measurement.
{"formula": "Ba5Ir2O10", "space_group": "C222_1", "property": "spontaneous polarisation and its reversal", "method": {"name": "the symmetry of the structure as r²SCAN relaxed it, within 0.03 Å", "program": "dft", "known_error": "A shallow polar well can be lost in this method, as that of SbSI, a real ferroelectric, was in our tests."}, "notes": ["The values leave out spin–orbit coupling.", "The remaining notes are on the crystal's structure and ground state.", "The magnetic orders were compared without spin–orbit coupling, which is strong on Ir, and can change which is lowest.", "r²SCAN can choose the wrong magnetic order, or give one to a crystal that really has none."], "caution": "The crystal's structure or ground state is in some doubt; see the notes after the results.", "structure": {"cell": {"a": 6.002, "b": 10.365, "c": 17.827}, "sites": [["Ba", "4b", 0, 0.1655, 0.25], ["Ba", "8c", 0.0071, 0.4991, 0.3674], ["Ba", "8c", 0.0231, 0.1629, 0.0155], ["Ir", "8c", 0.0072, 0.1673, 0.6782], ["O", "4a", 0.3689, 0, 0], ["O", "4b", 0, 0.6789, 0.25], ["O", "8c", 0.0203, 0.0118, 0.6192], ["O", "8c", 0.2165, 0.2431, 0.8838], ["O", "8c", 0.2345, 0.0959, 0.7508], ["O", "8c", 0.2416, 0.2392, 0.616]], "relaxed_in": "r²SCAN", "starting_structure": "a guess, made by putting other elements into another crystal's structure, and relaxing or resizing it with learned potentials"}, "values": {"spontaneous_polarisation_μC_per_cm2": 0}, "ground_state": {"method": "r²SCAN", "program": "dft", "energy_above_hull_meV_per_atom": 0, "magnetic_order": "antiferromagnetic"}, "notes_on_the_results": {"notes": ["The polar starting structure relaxes into one that isn't polar, and so has nothing to reverse.", "The remaining notes are on the crystal's structure and ground state.", "The crystal's relaxation began in space group Cmc2_1 with 34 atoms in the primitive cell, and didn't keep that symmetry.", "The ground state's band edges weren't searched for again with spin–orbit coupling, so its gap with that may be too wide.", "Without a U, the gap in r²SCAN of a compound with moments on an open d shell can be several times too narrow.", "By the formula's charges, its Ir has four 5d electrons, and in an octahedron spin–orbit coupling usually leaves such an ion with no moment (J = 0). So the real crystal may well have no moments on Ir, and no order of them. In our tests K₂OsBr₆ and Ba₂YIrO₆ kept their moments even with the coupling, though both are really non-magnetic (Warzanowski et al., doi:10.1103/PhysRevB.108.125120, 2023; and Hammerath et al., arXiv:1707.06027, 2017)."]}}